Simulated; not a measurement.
{"title": "BH₃(g) → BH₂* + H*, at two top atoms that face each other across a trough (bare Si and bare Si) on otherwise H-covered Si(110)", "sort": "dissociative adsorption", "process": "epitaxy on Si from the vapour, or its doping, pretreatment or contamination", "equation": "BH₃(g) → BH₂* + H*", "surface": "H-covered Si(110): unreconstructed. Each dangling bond bears H, except at the reacting site. The site is two top atoms that face each other across a trough (Si and Si), which are bare. What it costs to uncover a site isn't counted. In the equation, * marks a group on the surface.", "molecules": ["borane"], "series": [{"series": "dissociative adsorption, as the site changes (reaction: BH₃(g) → BH₂* + H*; crystal: Si; face: (110); cover of the other sites: H)", "what_changes": "the site", "here": "at two top atoms that face each other across a trough (bare Si and bare Si)"}, {"series": "dissociative adsorption, as the reaction changes (crystal: Si; face: (110); cover of the other sites: H; at two top atoms that face each other across a trough (bare Si and bare Si))", "what_changes": "the reaction", "here": "BH₃(g) → BH₂* + H*"}], "method": {"slab": "The slab has 5 atomic layers, and was built at the bulk's r²SCAN+rVV10 lattice constants. Its lowest layer is held, as is the underside's ending of H. The top's reconstruction and cover were chosen, and weren't tested against others. For this record DFT relaxed all but the 24 held atoms of the slab's 82 (Si₆₀H₂₂), in a periodic cell of 11.53 by 10.87 Å at 90° (1.25 nm²) that is 25 Å high.", "dft": "Plane-wave PAW DFT in our DFT code, with a cutoff of 510 eV (around which the plane waves fade out), a 2×2 mesh of k-points shifted from Γ by 0.5 and 0.5 of a step, Gaussian smearing of 0.02 eV and a dipole correction. Each gas is one molecule in a box, at the same cutoff. Structures were converged on r²SCAN+rVV10's own forces, to 0.03 eV/Å unless a doubt says otherwise, by our optimiser, in which a learned potential only chooses the next point. Each energy is then a single point with a search for lower electronic states, magnetic ones included. The values in HSE06-D3(BJ), rev-vdW-DF2, RPBE and ωB97M-V are such single points on r²SCAN+rVV10's structures, and not those methods' own minima or saddles. RPBE has no dispersion term, so can put a state that dispersion binds, as it does a large adsorbed molecule, far too high.", "search": "Paths were searched with the potential PET-MAD (PET-MAD-S 1.6, learned from r²SCAN without spin), with D3(BJ) added. From 2 choices of reacting atoms it relaxed 96 poses with the bonds half made, tried to climb from 2 of them to saddles, and drove the bonds from 10 other starts, and found 10 paths, repeats included. One of the lowest paths was then tried in DFT. A lower path, or another reaction altogether, may exist. Any barrier between the gas and the path's start wasn't searched for in DFT.", "zero_point_terms": "They are harmonic, from the vibrations of 16 atoms at and around the reacting bonds, with all the others held. Each is for r²SCAN+rVV10's own states, and needn't suit a method whose value is between others."}, "known_errors": ["This sort of step missed our check against measurements. Against 3 measured activation energies of hydrides' and HCl's sticking on Si(001) and Ge(001), with zero-point terms added and the lowest of our mechanisms for each, r²SCAN+rVV10 was off by 0.33 eV on average (98% of their mean size), and too low in each. On the same structures the error was 0.26 eV (77%) in HSE06-D3(BJ), 0.21 eV (62%) in rev-vdW-DF2, 0.19 eV (57%) in RPBE. An apparent activation energy of sticking is only a rough measure of the saddle's energy from the gas.", "In 94 random steps of this kind, a second search with two to four times the tries found a path more than 0.1 eV lower, or one with no barrier, in 6, where barriers averaged 1.0 eV. Six slower ones hadn't ended, and neither search can find a mechanism that wasn't among its routes.", "On our structures, mostly of non-metals, VASP's single points repeated 133 of r²SCAN+rVV10's barriers to 0.008 eV on average (1% of their mean size), and 159 reaction energies to 0.012 eV (1%). A finer k-mesh moved such values by under 0.01 eV on average (under 1%), and by 0.17 eV at most.", "Energies are electronic ones, extrapolated to no smearing, with no zero-point, thermal or entropy terms and no spin–orbit coupling. They hold for this slab and coverage, and the slab's size wasn't varied for this case."], "reacting_bonds": {"site_and_mechanism": "BH₂ goes to a surface Si atom and H to the other", "bonds_to_form": ["B83–Si8", "H84–Si5"], "bonds_to_break": ["B83–H84"]}, "outcome": "No barrier was found along this path. DFT followed it downhill to the reacted state. It starts 0.13 eV below the reactants apart, with the gas's nearest atom 3.2 Å from one of the surface's.", "values": [{"quantity": "barrier from the path's start to its end", "definition": "No saddle was found, in r²SCAN+rVV10. The other methods didn't test that.", "eV": {"r²SCAN+rVV10": 0.0}}, {"quantity": "reaction energy", "definition": "The energy of the path's end less that of the reactants apart. It's negative where the step releases energy. The product is the minimum in which this path ends, and may not be the lowest.", "eV": {"r²SCAN+rVV10": -2.18, "HSE06-D3(BJ)": -2.2, "rev-vdW-DF2": -2.23, "RPBE": -1.8, "ωB97M-V": -2.33}, "agreement": "The slab's 4 methods with dispersion agree on the sign, and span 0.15 eV, or 7% of r²SCAN+rVV10's value. RPBE, without dispersion, has the same sign as r²SCAN+rVV10.", "zero_point_term_to_add_eV": {"r²SCAN+rVV10": 0.05}}, {"quantity": "reaction energy to the lowest product found", "definition": "The same equation's energy, to the lowest product of a separate search over sites and conformers, which a learned potential proposed and DFT relaxed. No path to that product was calculated. This case's series take this value. Its route or site, before it relaxed: BH₂ goes to a surface Si atom and H to the other. In it Si5 is bonded to H84, Si17, Si2 and Si3; Si8 is bonded to B83, Si11, Si10 and Si20; B83 is bonded to H86, H85 and Si8; H84 is bonded to Si5.", "eV": {"r²SCAN+rVV10": -2.24, "HSE06-D3(BJ)": -2.28, "rev-vdW-DF2": -2.24, "RPBE": -1.83, "ωB97M-V": -2.54}, "agreement": "The slab's 4 methods with dispersion agree on the sign, and span 0.30 eV, or 13% of r²SCAN+rVV10's value. RPBE, without dispersion, has the same sign as r²SCAN+rVV10."}], "states": {"about": "All of these are r²SCAN+rVV10's, unless a key names another method. An atom's number is its place in the cell, and a bonded neighbour is any atom within about 1.3 times the sum of the covalent radii, which at a saddle can be a mere contact. Energies count from the surface before the step, with any arriving gas far away. Stiff vibrations are the harmonic ones above 1300 cm⁻¹, of the atoms around the reacting bonds alone. Bader's charges are left out where their basins were doubtful, and on a slab with covalent bonds between like atoms, where their signs can mislead. Löwdin's are on another scale, and are too positive by the electrons that their orbitals miss, as their mean shows. Atoms' moments are Hirshfeld's. A slab's gap and edges are those of the whole thin slab at its k-points, surface states and underside included, so they aren't the material's own. Those points omit Γ, so they can overstate even the slab's gap, and serve only to compare states. Where a molecule has no bound empty level, its LUMO is a state of its box. The dipole is the whole cell's, and is positive where its positive end is on top.", "in_order": [{"state": "the surface before the step", "is": "a minimum", "stiff_vibrations_per_cm": [2148, 2149, 2152, 2157], "bonded_neighbours_Å": {"Si5": "Si2 2.33, Si17 2.33, Si3 2.33", "Si8": "Si11 2.33, Si20 2.33, Si10 2.33"}, "loewdin_charges_e": {"Si5": 0.02, "Si8": 0.02, "mean of all atoms": 0.04}, "moments_muB": {"cell": 0.0, "Si8": 0.57, "Si5": -0.57}, "gap_eV": {"r²SCAN+rVV10": 1.21, "HSE06-D3(BJ)": 1.55}, "band_edges_from_the_vacuum_eV": {"r²SCAN+rVV10": {"highest_filled": -5.09, "lowest_empty": -3.88}, "HSE06-D3(BJ)": {"highest_filled": -5.27, "lowest_empty": -3.73}}, "dipole_e_Å": -0.02}, {"state": "the arriving gas", "is": "a molecule of BH₃", "lengths_Å": {"B83–H84": 1.19}, "stiff_vibrations_per_cm": [2560, 2691, 2692], "bonded_neighbours_Å": {"B83": "H85 1.19, H86 1.19, H84 1.19", "H84": "B83 1.19"}, "loewdin_charges_e": {"B83": 0.02, "H84": 0.06, "mean of all atoms": 0.05}, "homo_lumo_gap_eV": {"r²SCAN+rVV10": 6.27, "HSE06-D3(BJ)": 7.17}}, {"state": "the path's start", "is": "no minimum, but the point from which DFT's free relaxation began, as the potential's search placed it", "energy_eV": -0.13, "lengths_Å": {"B83–Si8": 4.26, "H84–Si5": 3.58, "B83–H84": 1.19}}, {"state": "the path's end", "is": "a minimum", "energy_eV": -2.18, "lengths_Å": {"B83–Si8": 2.06, "H84–Si5": 1.61, "B83–H84": 1.55}, "stiff_vibrations_per_cm": [1603, 2139, 2142, 2154, 2157, 2544, 2637], "bonded_neighbours_Å": {"Si5": "H84 1.61, Si17 2.32, Si2 2.34, Si3 2.38", "Si8": "B83 2.06, Si20 2.34, Si11 2.35, Si10 2.40", "B83": "H86 1.19, H85 1.20, Si8 2.06", "H84": "Si5 1.61"}, "loewdin_charges_e": {"Si5": 0.25, "Si8": 0.16, "B83": -0.36, "H84": -0.01, "mean of all atoms": 0.04}, "gap_eV": {"r²SCAN+rVV10": 1.79, "HSE06-D3(BJ)": 2.25}, "dipole_e_Å": -0.1}]}, "structures": {"about": "Positions in Å of the reacting groups and the atoms that hold them, with the vacuum along +z. The slab is periodic in its plane, so two bonded atoms may be printed a cell apart. The minima and saddles are r²SCAN+rVV10's.", "the path's start": "Si2 3.84 1.38 14.90; Si3 7.69 1.38 14.89; Si5 5.76 2.69 14.82; Si8 3.86 6.81 14.84; Si10 1.93 8.13 14.90; Si11 5.77 8.13 14.90; Si17 5.77 4.09 12.96; Si20 3.84 5.43 12.97; B83 4.69 4.83 18.52; H84 5.36 3.91 18.16; H85 5.20 5.86 18.83; H86 3.51 4.70 18.61", "the path's end": "Si2 3.78 1.42 14.89; Si3 7.60 1.52 14.94; Si5 5.63 2.86 14.78; Si8 4.01 6.55 14.96; Si10 2.06 7.95 14.95; Si11 5.78 8.10 14.87; Si17 5.76 4.11 12.84; Si20 3.84 5.44 12.90; B83 4.49 5.16 16.41; H84 5.41 4.05 15.84; H85 5.37 5.50 17.15; H86 3.63 4.46 16.84"}, "run_times": ["relaxations with the learned potential PET-MAD and D3(BJ) (82 atoms): 25 s on 8 vCPUs (AMD EPYC).", "r²SCAN+rVV10 relaxation in our DFT code, with the learned potential PET-MAD choosing the steps, 9 runs (82 to 86 atoms): 34 to 128 s each on 16 vCPUs (AMD EPYC, Intel Xeon).", "r²SCAN+rVV10 single point in our DFT code, with a search for lower electronic states, 11 runs (82 to 86 atoms): 77 to 260 s each on 16 vCPUs (AMD EPYC, AMD EPYC 9755).", "search for the step's paths with the learned potential PET-MAD and D3(BJ) (86 atoms): 458 s on 16 vCPUs (AMD EPYC).", "r²SCAN+rVV10 relaxation of a molecule in our DFT code, with the learned potential PET-MAD choosing the steps (4 atoms): 18 s on 8 vCPUs (AMD EPYC).", "r²SCAN+rVV10 single point of a molecule in our DFT code, with a search for lower electronic states (4 atoms): 20 s on 8 vCPUs (AMD EPYC).", "r²SCAN+rVV10 search for saddles and their ends in our DFT code, with the learned potential PET-MAD choosing the steps (86 atoms): 1,263 s on 16 vCPUs (AMD EPYC).", "search for the lowest product with the learned potential PET-MAD and D3(BJ) (86 atoms): 199 s on 16 vCPUs (AMD EPYC).", "rev-vdW-DF2 single point in our DFT code, with a search for lower electronic states, 3 runs (82 to 86 atoms): 42 to 86 s each on 16 vCPUs (AMD EPYC).", "RPBE single point in our DFT code, with a search for lower electronic states, 3 runs (82 to 86 atoms): 41 to 83 s each on 16 vCPUs (AMD EPYC).", "HSE06-D3(BJ) single point in our DFT code, with a search for lower electronic states (86 atoms): 19 s on one H100.", "ωB97M-V single point in our DFT code, with a search for lower electronic states (86 atoms): 45 s on one H100.", "rev-vdW-DF2 single point of a molecule in our DFT code, with a search for lower electronic states (4 atoms): 9 s on 8 vCPUs (AMD EPYC).", "RPBE single point of a molecule in our DFT code, with a search for lower electronic states (4 atoms): 6 s on 8 vCPUs (AMD EPYC).", "HSE06-D3(BJ) single point of a molecule in our DFT code, with a search for lower electronic states (4 atoms): 12 s on 8 vCPUs (AMD EPYC).", "ωB97M-V single point of a molecule in our DFT code, with a search for lower electronic states (4 atoms): 25 s on 8 vCPUs (AMD EPYC).", "HSE06-D3(BJ) single point in our DFT code, with a search for lower electronic states, 2 runs (82 to 86 atoms): 13 to 20 s each on one H200.", "ωB97M-V single point in our DFT code, with a search for lower electronic states, 2 runs (82 to 86 atoms): 38 to 49 s each on one H200.", "r²SCAN+rVV10 force constants by finite differences in our DFT code, 2 runs (82 to 86 atoms): 650 to 2,991 s each on 16 vCPUs (AMD EPYC, Intel Xeon).", "r²SCAN+rVV10 force constants by finite differences in our DFT code (4 atoms): 39 s on 8 vCPUs (AMD EPYC)."]}